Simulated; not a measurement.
{"formula": "Sc2ZrNi9", "space_group": "R-3m", "property": "magnetic ground state among collinear orders", "method": {"name": "r²SCAN", "program": "dft", "known_error": "On metals of V to Ni other than oxides and halides in our tests, it told rightly whether a magnet has a net moment or is an antiferromagnet in 82 of 96, made strong magnets' net moments 14% too large on average, and gave moments to 13 of 22 that have no magnetic order. Its competing phases and elements may have used any of our builds. Put on one zero, their energies agreed within 0.13 meV per atom in nine of ten, but about one magnetic run in fifty ended in another state."}, "notes": ["The moments are spins alone, and a site's is that within a sphere whose radius is about 0.4 of its atom's shortest bond.", "A label such as Ni1 counts that element's sites, in the structure's order.", "Moments that are too large can reverse the polarisation's sign, as they do in iron.", "In our tests r²SCAN made most magnetic metals' net moments too large, a few by over half. A weak moment can be several times too large, and even a large one may not be real."], "caution": "Some of these results are doubtful; see the notes after them.", "structure": {"cell": {"a": 4.768, "c": 23.543}, "sites": [["Sc", "6c", 0, 0, 0.1392], ["Zr", "3a", 0, 0, 0], ["Ni", "3b", 0, 0, 0.5], ["Ni", "6c", 0, 0, 0.3338], ["Ni", "18h", 0.1652, 0.8348, 0.2497]], "relaxed_in": "r²SCAN", "starting_structure": "a calculated one from the Alexandria database"}, "values": {"magnetic_order": "ferromagnetic", "kind_of_order_is_decided_in_this_method": false, "net_moment_μB_per_formula_unit": 1.37, "magnetisation_T": 0.1, "site_moments_μB": {"Sc": -0.06, "Zr": -0.08, "Ni1": 0.21, "Ni2": 0.18, "Ni3": 0.23}, "spin_polarisation_at_fermi_level_percent": -47, "list_of_orders": [{"order": "parallel spins", "energy_meV_per_magnetic_atom": 0}, {"order": "no moments", "energy_meV_per_magnetic_atom": 3.9}]}, "ground_state": {"method": "r²SCAN", "program": "dft", "energy_above_hull_meV_per_atom": 12}, "notes_on_the_results": {"notes": ["By their coarse meshes of k-points, the list's energies can be several meV off.", "The polarisation is averaged over about 0.1 eV, and is negative since it favours the minority spin.", "The magnetic order is undecided, since the lowest states are too close to rank with confidence. One of them has no moments, and the values are for another. DFT often gives a metal weak moments that the real one lacks, so this one's may not be real.", "This is the lowest state found from seven collinear starts. The list's distances and energies, per Ni, are from rougher runs with fewer k-points, on the structure relaxed from parallel spins. With the two compared states relaxed and with the full k-points, the best other state lies 3.2 meV per Ni higher."]}}